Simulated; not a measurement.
{"formula": "Cs3BiCl6", "space_group": "C2/c", "property": "band gap under pressure", "method": {"name": "r²SCAN+rVV10, from cells of slightly less and more volume with the shape and atoms relaxed, at 0 K", "program": "dft", "known_error": "In our tests of r²SCAN on nine mostly stiff crystals without moments, the gap's dE/d ln V was on average 1.0 eV from the measured one and its dE/dP 7 meV per GPa, though a soft crystal's error per GPa can be many times that."}, "notes": ["The slopes leave out spin–orbit coupling, which can change them.", "The remaining notes are on the crystal's structure and ground state.", "Without spin–orbit coupling, the gap in r²SCAN+rVV10 of a compound of Pb, Bi or Po can be far wider than the real one, as it is in PbTe and Bi₂Te₃.", "With spin–orbit coupling a gap in r²SCAN+rVV10 is usually too narrow, so it needn't be nearer the real one than the gap without."], "caution": "Some of these results are doubtful; see the notes after them.", "structure": {"cell": {"a": 27.049, "b": 8.132, "c": 12.932, "beta": 99.4}, "sites": [["Cs", "8f", 0.0504, 0.2429, 0.9309], ["Cs", "8f", 0.1551, 0.1837, 0.6456], ["Cs", "8f", 0.1596, 0.3175, 0.2966], ["Bi", "4c", 0.25, 0.25, 0], ["Bi", "4e", 0, 0.2836, 0.25], ["Cl", "8f", 0.0567, 0.0459, 0.1804], ["Cl", "8f", 0.0587, 0.2734, 0.4393], ["Cl", "8f", 0.0572, 0.4683, 0.6891], ["Cl", "8f", 0.1728, 0.0488, 0.9186], ["Cl", "8f", 0.1746, 0.4539, 0.033], ["Cl", "8f", 0.2498, 0.11, 0.1913]], "relaxed_in": "r²SCAN+rVV10", "starting_structure": "a measured one from the Crystallography Open Database"}, "values": {"gap_slope_with_pressure_meV_per_GPa": -115, "gap_slope_with_log_volume_eV": 1.89, "least_direct_gap_slope_with_log_volume_eV": 1.9, "hydrostatic_bulk_modulus_GPa": 16.5}, "ground_state": {"method": "r²SCAN+rVV10", "program": "dft", "energy_above_hull_meV_per_atom": 0, "band_gap_eV": 4.12, "band_gap_with_spin_orbit_eV": 3.18, "magnetic_order": "none"}, "notes_on_the_results": {"notes": ["With 2% less and more volume (steps of 0.02 in ln V), and the shape and atoms relaxed, the pressure changes by +0.35 and −0.31 GPa, which is a bulk modulus of 16.5 GPa. Each 1% of volume changes a by 0.16%, b by 0.41% and c by 0.45%, and the angles too.", "The r²SCAN+rVV10 gap changes by −36 meV when squeezed and by +39 meV when stretched, so dE/d ln V is 1.89 eV and dE/dP is −115.0 meV per GPa.", "The gap stays direct, so the least direct gap has nearly the same slope.", "Its elastic constants didn't settle whether the structure is mechanically stable, and these results are for it with its symmetry kept.", "The remaining notes are on the crystal's structure and ground state.", "The ground state's band edges weren't searched for again with spin–orbit coupling, so its gap with that may be too wide."]}, "run_times": {"this_property": ["r²SCAN+rVV10 relaxation in a fixed cell, 9 runs (40 atoms, 36 k-points): from 22 s (1 step) to 90 s (4 steps) on 16 vCPUs, summing to 8.2 min.", "r²SCAN+rVV10 single point with band energies, 3 runs (40 atoms, 9 k-points): from 33 s (bands at 16 k-points) to 51 s (bands at 35 k-points) on 16 vCPUs (Intel Xeon), summing to 2.1 min.", "Together these used 2.7 vCPU-hours."]}}